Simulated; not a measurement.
{"formula": "CrTiF6", "space_group": "P-1", "property": "lattice thermal conductivity", "of": {"temperature_K": 300}, "method": {"name": "the phonons' Boltzmann equation with three-phonon, four-phonon and isotope scattering but none by spins, and wave-like tunnelling between branches, on forces from r²SCAN+U", "program": "The DFT code, phono3py 4.13 and FourPhonon 1.3, with our own scripts for the force constants", "known_error": "Our test against measurement left out runs that failed such a check."}, "notes": ["The crystal is taken as perfectly ordered, and any mixing of its elements on one kind of site, as in a solid solution, would usually lower the conductivity, and greatly if their masses differ widely.", "The forces are those of the antiferromagnetic state that was calculated, at 0 K. Heat that the spins carry is left out, and so is their scattering of phonons. That scattering would lower the lattice's part, above all where the spins are disordered. In our test at 300 K, MnF₂, MnO and MnTe, and NiO and Fe₂O₃ with a U, came out at 0.7 to 1.4 times their measured conductivities, but Cr₂O₃ at 3.4 times.", "An element's sites are numbered in the order in which the structure lists them.", "Wavevectors q are in the reciprocal axes of the conventional cell.", "The remaining notes are on the crystal's structure and ground state.", "In our tests on five chlorides and bromides, the gap in r²SCAN with a U was up to 1.5 eV too narrow. We have tested no fluoride, whose gap may be several eV too narrow.", "r²SCAN+U can choose the wrong magnetic order, or give one to a crystal that really has none.", "With a U, an order of the d orbitals can distort a crystal far more than it really does."], "caution": "Some of these results are doubtful; see the notes after them.", "structure": {"cell": {"a": 4.994, "b": 5.044, "c": 5.373, "alpha": 90.02, "beta": 117.6, "gamma": 119.23}, "sites": [["Cr", "1a", 0, 0, 0], ["Ti", "1g", 0, 0.5, 0.5], ["F", "2i", 0.1145, 0.873, 0.7461], ["F", "2i", 0.125, 0.7521, 0.241], ["F", "2i", 0.4903, 0.3572, 0.2376]], "relaxed_in": "r²SCAN+U (U = 1 eV on Cr and 1.4 eV on Ti)", "starting_structure": "a calculated one from the Open Quantum Materials Database"}, "values": {"conductivity_W_per_m_K": null}, "ground_state": {"method": "r²SCAN+U", "program": "dft", "energy_above_hull_meV_per_atom": 0, "magnetic_order": "antiferromagnetic"}, "notes_on_the_results": {"notes": ["Those differ slightly, which adds to the error of any difference between the runs, and can by itself fail a check.", "The conductivity isn't settled, since the fitted force constants miss the cubic forces by 28.2%, where the limit is 25%. That is a failure of the fit, which in a magnet or a metal can come of the electrons changing their state as the atoms move.", "The solution itself came to 7.33 W/(m K), as a mean over directions. That and the figures below may be far off, and count as no values. The force constants were fitted to the forces in 86 randomly displaced supercells, with Born charges found by perturbation theory with PBEsol+U, on the crystal as relaxed in that, with a U of 2.8 eV on Cr and 4 eV on Ti.", "By direction, the solution came to 6.14 W/(m K) along a, 6.26 along b and 8.26 along c, and its principal values are 6.02, 6.53 and 9.43. The lowest lies 23° from a.", "The heat capacity is 2.70 MJ/(m³ K). In displacements as large as classical thermal motion's, the cubic forces are 19% of the harmonic ones. The strongest bonds set that figure, which says little of a loosely held atom. Over all the modes, most of which carry little heat, the phonons' widths are on average 2.4% of their frequencies. Four-phonon collisions make 8% of the scattering of those that carry the heat.", "Half of the heat is carried by phonons below 87 cm⁻¹, and nine tenths below 332, in a spectrum that reaches 682. Half is carried by free paths of over 13 nm, in modes that hold 3.2% of the heat capacity. Half is carried by phonons that are faster than 3.4 km/s, and half by those that live longer than 3.7 ps. These medians follow whichever modes still carry the heat, so more scattering can raise them.", "By frequency, in steps of 50 cm⁻¹ from zero, the shares of the heat are 24, 36, 14, 6, 5, 3, 4, 4 and 3%, with 2% above 450. By branch, counted from the lowest at each wavevector, the first 6 carry 28, 26, 17, 2, 2 and 2%, and the other 18 together 23%.", "These are the 8 modes with the largest shares of the heat on this mesh of 1,331 wavevectors, each with its number of equivalent wavevectors, its frequency, speed and lifetime, and their joint share: branch 3 at q = (0, 0, 1/11), ×2, 37 cm⁻¹, 5.6 km/s, 30 ps, 1.5%; branch 3 at q = (1/11, −1/11, 0), ×2, 33 cm⁻¹, 5.6 km/s, 28 ps, 1.5%; branch 1 at q = (0, 1/11, −1/11), ×2, 15 cm⁻¹, 3.6 km/s, 55 ps, 1.1%; branch 3 at q = (0, 1/11, 0), ×2, 32 cm⁻¹, 4.7 km/s, 28 ps, 1.0%; branch 3 at q = (1/11, 0, −1/11), ×2, 32 cm⁻¹, 5.3 km/s, 20 ps, 1.0%; branch 2 at q = (0, 0, 1/11), ×2, 30 cm⁻¹, 4.7 km/s, 25 ps, 0.9%; branch 2 at q = (1/11, 0, 0), ×2, 22 cm⁻¹, 3.0 km/s, 57 ps, 0.8%; branch 2 at q = (1/11, 0, −1/11), ×2, 27 cm⁻¹, 4.4 km/s, 21 ps, 0.7%. The modes nearest Γ also stand for the longer waves that the mesh misses, so their shares, and those of the lowest frequencies, depend on the mesh.", "It would be 9% higher without four-phonon scattering, the same with one isotope of each element, and 3% lower by relaxation times, which treat every collision as resisting the flow. Tunnelling between modes gives 7% of it, or 0.48 W/(m K), which is left out of the shares of the heat above. Our own correction for the longest sound waves, which phono3py's mesh samples poorly, gives 7% of the conductivity. In grains of 100 nm, whose walls scatter every phonon, it is 6.03 W/(m K), or 82% as much. That includes 0.49 W/(m K) of tunnelling, which was calculated again with the walls' scattering added to the modes' widths. Of the heat in those grains, tunnelling aside, half is carried below 98 cm⁻¹ and nine tenths below 357, and the lowest three branches carry 65%. With tunnelling, the conductivity within such a grain is 5.15 W/(m K) along a, 5.27 along b and 6.84 along c. Tunnelling isn't calculated again for the mean values without four-phonon scattering and with one isotope of each element, but is held at 0.48 W/(m K).", "By the fitted force constants, the lowest optical mode at Γ is 119 cm⁻¹, with 100% of its kinetic energy on F (53% on F3 and 25% on F2); and the lowest mode of the waves that double the cell, at q = (0, 1/2, 1/2), is 76 cm⁻¹, with 46% of its kinetic energy on F (23% on F1 and 21% on F3), 29% on Cr and 25% on Ti. A mode can be low because its atoms are heavy, so these shares needn't show which atom is held most loosely.", "A separate calculation of its harmonic spectrum, by frozen waves, found no imaginary mode at its own wavevectors.", "The remaining notes are on the crystal's structure and ground state.", "The crystal's relaxation began in space group R-3 with 8 atoms in the primitive cell, and didn't keep that symmetry."]}, "run_times": {"this_property": ["Drawing of randomly displaced supercells: 2 s on 4 vCPUs (AMD EPYC).", "r²SCAN+U single point, 87 runs (spin-polarised): from 32 s (48 atoms, 12 k-points) to 9.2 min (80 atoms, 18 k-points) on 16 vCPUs, summing to 3.3 h.", "r²SCAN+U single point, with its SCF unconverged, 2 runs (80 atoms, spin-polarised): 12 min (2×2×2 k-mesh) and 20 min (12 k-points) on 16 vCPUs.", "r²SCAN+U single point, 2 runs (80 atoms, spin-polarised): 21 min (2×2×2 k-mesh) and 32 min (12 k-points) on 32 vCPUs (AMD EPYC).", "r²SCAN+U single point (80 atoms, 6 k-points, spin-polarised): 22 min on 16 vCPUs (AMD EPYC).", "PBEsol+U single point, 4 runs (16 atoms, spin-polarised): from 9 s (24 k-points, light settings) to 19 s (54 k-points) on 4 vCPUs (AMD EPYC), summing to 53 s.", "PBEsol+U single point (16 atoms, 200 k-points, spin-polarised): 15 s on 16 vCPUs (AMD EPYC).", "PBEsol+U search for the lowest filling of the orbitals, 2 runs (16 atoms, 18 k-points, spin-polarised, light settings): 7 to 49 s each on 4 vCPUs (AMD EPYC).", "PBEsol+U relaxation (16 atoms, 54 k-points, spin-polarised, 8 steps): 16 s on 16 vCPUs (AMD EPYC).", "PBEsol+U single point with band energies, 2 runs (16 atoms, 200 k-points, spin-polarised): 12 s (bands at 29 k-points) and 22 s (bands at 133 k-points) on 16 vCPUs (AMD EPYC).", "PBEsol+U DFPT permittivity and Born charges with their ground state (16 atoms, 72 k-points, further k-points of its own for the field's response, spin-polarised): 65 s on 16 vCPUs (AMD EPYC).", "phono3py and FourPhonon, phonon Boltzmann transport with three-phonon scattering and randomly sampled four-phonon processes, after a fit of force constants to given forces (8 atoms, 1,331 three-phonon q-points): 11 min on 16 vCPUs (AMD EPYC).", "Together these used 99 vCPU-hours."]}}